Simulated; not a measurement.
{"formula": "BaCo2Al5", "space_group": "Immm", "property": "Bader charges", "method": {"name": "r²SCAN, with Bader's analysis of the density", "program": "our DFT code", "known_error": "In our tests on over 100 crystals, our DFT code's and VASP's mean charges of an element differed by 0.01 e in the median, and by about 0.3 e at most, in perchlorates, where our DFT code's match a calculation with all the electrons."}, "notes": ["Sites are numbered by element in the order of the structure's list, and are given only where an element's atoms differ by 0.05 e or more.", "A Bader charge is not an oxidation state: in a salt it's usually smaller, and in an alloy it also counts how the atoms share the space.", "Our own script averages the atoms' charges, and gives any maximum of the density on a bond between two like atoms of a non-metal or metalloid to those atoms.", "Electrons between the atoms, as in an electride, count as an atom's unless the density has a maximum there.", "The remaining notes are on the crystal's structure and ground state.", "r²SCAN puts the magnetic metals Cr, Fe and Co too low in energy beside many of their compounds, so one that has been made can seem unstable, most of all where that element is among its competing phases."], "caution": "The crystal's structure or ground state is in some doubt; see the notes after the results.", "structure": {"cell": {"a": 4.079, "b": 7.049, "c": 10.424}, "sites": [["Ba", "2a", 0, 0, 0], ["Co", "4j", 0.5, 0, 0.2826], ["Al", "2d", 0.5, 0, 0.5], ["Al", "8l", 0, 0.1857, 0.3198]], "relaxed_in": "r²SCAN", "starting_structure": "a calculated one from the Alexandria database"}, "values": {"mean_charges_e": {"Ba": 1.15, "Co": -3.64, "Al": 1.23}, "charges_of_unlike_sites_e": {"Al1": 1.35, "Al2": 1.2}, "mean_basin_volumes_Å3": {"Ba": 26.3, "Co": 31.1, "Al": 12.3}}, "ground_state": {"method": "r²SCAN", "program": "our DFT code", "energy_above_hull_meV_per_atom": 129, "magnetic_order": "antiferromagnetic"}, "notes_on_the_results": {"notes": ["The remaining notes are on the crystal's structure and ground state.", "Only some starts reach its moments, and DFT often gives such a metal moments that the real one lacks, so this one's may not be real."]}, "run_times": {"this_property": ["Our DFT code, r²SCAN single point with Bader charges (16 atoms, 288 k-points, spin-polarised): 38 s on 16 vCPUs (AMD EPYC)."]}}